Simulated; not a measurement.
{"title": "Sb in place of N, by its depth in InN(0001)-2×2 with In adatoms", "sort": "surface segregation", "process": "epitaxy on InN from the vapour, or its doping, pretreatment or contamination", "equation": "Sb (deep) + N (shallow) → Sb (shallow) + N (deep)", "surface": "InN(0001)-2×2 with In adatoms: the face that ends in In, with one adatom over a second-layer atom (the T4 site) and one rest atom in each 2×2 unit. It is clean.", "series": [{"series": "surface segregation, as the dopant changes (its sublattice: anion sites; crystal: InN; face: (0001)-2×2 with metal adatoms; cover: none)", "what_changes": "the dopant", "here": "Sb"}, {"series": "surface segregation, as the crystal changes (dopant: Sb; its sublattice: anion sites; face: (0001)-2×2 with metal adatoms; cover: none)", "what_changes": "the crystal", "here": "InN"}, {"series": "surface segregation, as the face changes (dopant: Sb; its sublattice: anion sites; crystal: InN; cover: none)", "what_changes": "the face", "here": "(0001)-2×2 with metal adatoms"}], "method": {"slab": "The slab has 10 atomic layers, and was built at the bulk's r²SCAN+rVV10 lattice constants. Its lowest two layers are held, as is the underside's ending of H on three dangling bonds in four and BF₃ on the fourth. The top's reconstruction and cover were chosen, and weren't tested against others. The dopant was relaxed from the lattice's sites. No other form, such as an interstitial, was searched for. For this record DFT relaxed all but the 45 held atoms of the slab's 144 (In₆₃B₃SbN₅₉H₉F₉), in a periodic cell of 12.25 by 12.25 Å at 120° (1.30 nm²) that is 30 Å high.", "dft": "Plane-wave PAW DFT in our DFT code, with a cutoff of 570 eV (around which the plane waves fade out), a 2×2 mesh of k-points shifted from Γ by 0.5 and 0.5 of a step, Gaussian smearing of 0.02 eV and a dipole correction. Structures were converged on r²SCAN+rVV10's own forces, to 0.03 eV/Å unless a doubt says otherwise, by our optimiser, in which a learned potential only chooses the next point. Each energy is then a single point with a search for lower electronic states, magnetic ones included. The values in HSE06-D3(BJ), rev-vdW-DF2 and RPBE are such single points on r²SCAN+rVV10's structures, and not those methods' own minima or saddles. RPBE has no dispersion term, so can put a state that dispersion binds, as it does a large adsorbed molecule, far too high.", "search": "Each slab was relaxed by DFT from the built lattice, with no search for rebuilt forms, so a lower form may exist.", "warnings": "The optimiser's points go through the program's interface for dynamics, which can warn of a trajectory's energy whenever the search jumps to an unrelated structure. A real change of electronic state at a given structure shows against its single point, and is then listed as a doubt."}, "known_errors": ["This sort of step missed our check against measurements. Against 6 measured segregation enthalpies on Si(001) and Ge(001), r²SCAN+rVV10 was off by 0.29 eV on average (53% of their mean size), and too low in 4. On the same structures the error was 0.30 eV (53%) in HSE06-D3(BJ), 0.26 eV (47%) in rev-vdW-DF2, 0.28 eV (51%) in RPBE. Of 9 differences over 0.3 eV between those cases, r²SCAN+rVV10 had the right sign in 8, and was off by 0.39 eV (72%) on average. The references are all one laboratory's, from growth that may not have reached equilibrium, and no compound was checked.", "On our structures, mostly of non-metals, VASP's single points repeated 133 of r²SCAN+rVV10's barriers to 0.008 eV on average (1% of their mean size), and 159 reaction energies to 0.012 eV (1%). A finer k-mesh moved such values by under 0.01 eV on average (under 1%), and by 0.17 eV at most.", "Segregation energies can depend more on the k-mesh than that average, where the dopant gives a carrier. A dopant can also give its carrier to the surface's own states, and its energy then needn't have levelled off by the deep reference's layer.", "Energies are electronic ones, extrapolated to no smearing, with no zero-point, thermal or entropy terms and no spin–orbit coupling. They hold for this slab and coverage, and the slab's size wasn't varied for this case."], "doubts": ["Some of these results are doubtful; see the notes after them."], "values": [{"quantity": "segregation energy to the second atomic layer", "definition": "The neutral slab's energy with the Sb atom there, less that with it in the sixth atomic layer, so it's negative where the shallower site is favoured. There is one Sb atom to 130 Å² of the face, so neither state is the dilute bulk's. Where a layer has several such sites, the lowest counts.", "eV": {"r²SCAN+rVV10": -2.13, "HSE06-D3(BJ)": -1.99, "rev-vdW-DF2": -2.07, "RPBE": -2.1}, "agreement": "The slab's 3 methods with dispersion agree on the sign, and span 0.14 eV, or 7% of r²SCAN+rVV10's value. RPBE, without dispersion, has the same sign as r²SCAN+rVV10."}, {"quantity": "segregation energy to the fourth atomic layer", "definition": "As for the value before, at this site.", "eV": {"r²SCAN+rVV10": -0.51, "HSE06-D3(BJ)": -0.46, "rev-vdW-DF2": -0.56, "RPBE": -0.57}, "agreement": "The slab's 3 methods with dispersion agree on the sign, and span 0.10 eV, or 20% of r²SCAN+rVV10's value. RPBE, without dispersion, has the same sign as r²SCAN+rVV10."}], "notes": ["In HSE06-D3(BJ) the total moment of the state “Sb in the second atomic layer” and the state “Sb in the sixth atomic layer” doesn't fit the number of electrons, since levels are partly filled over the k-points. A state with a gap may lie lower in that method.", "rev-vdW-DF2's values are less sure, since the program warned of the state “Sb in the fourth atomic layer” (changed order).", "RPBE's values are less sure, since the program warned of the state “Sb in the fourth atomic layer” (changed order)."], "states": {"about": "All of these are r²SCAN+rVV10's, unless a key names another method. An atom's number is its place in the cell, and a bonded neighbour is any atom within about 1.3 times the sum of the covalent radii, which at a saddle can be a mere contact. Atoms' moments are Hirshfeld's. A slab's gap and edges are those of the whole thin slab at its k-points, surface states and underside included, so they aren't the material's own. Those points omit Γ, so they can overstate even the slab's gap, and serve only to compare states. The dipole is the whole cell's, and is positive where its positive end is on top.", "each": [{"state": "Sb in the second atomic layer", "formula": "In₆₃B₃SbN₅₉H₉F₉", "forms_relaxed_by_dft": 2, "bonded_neighbours_Å": {"Sb17": "In6 2.74, In7 2.74, In3 2.74, In29 2.86"}, "bader_charges_e": {"Sb17": -0.55}, "moments_muB": {"cell": -1.0, "In143": -0.14, "In144": -0.13, "In4": -0.11}, "gap_eV": {"r²SCAN+rVV10": 0.0, "HSE06-D3(BJ)": 0.0}, "dipole_e_Å": 1.76, "positions_Å": "In3 0.64 1.11 20.61; In6 4.68 3.57 20.70; In7 0.75 5.85 20.72; Sb17 1.99 3.46 20.22; In29 2.03 3.51 17.36"}, {"state": "Sb in the fourth atomic layer", "formula": "In₆₃B₃SbN₅₉H₉F₉", "forms_relaxed_by_dft": 2, "bonded_neighbours_Å": {"Sb39": "In27 2.65, In29 2.65, In25 2.65, In51 2.67, In3 3.11"}, "bader_charges_e": {"Sb39": -0.82}, "moments_muB": {"cell": 0.01}, "gap_eV": {"r²SCAN+rVV10": 0.06, "HSE06-D3(BJ)": 0.16}, "band_edges_from_the_vacuum_eV": {"HSE06-D3(BJ)": {"highest_filled": -4.38, "lowest_empty": -4.22}}, "dipole_e_Å": 1.68, "positions_Å": "In3 1.02 1.77 19.76; In25 2.27 -0.40 17.54; In27 -1.48 1.77 17.54; In29 2.27 3.93 17.54; Sb39 1.02 1.76 16.65; In51 1.02 1.76 13.98"}, {"state": "Sb in the sixth atomic layer", "formula": "In₆₃B₃SbN₅₉H₉F₉", "forms_relaxed_by_dft": 2, "bonded_neighbours_Å": {"Sb64": "In76 2.61, In54 2.61, In52 2.61, In49 2.62, In28 3.35"}, "bader_charges_e": {"Sb64": -0.77}, "moments_muB": {"cell": 1.0, "In143": 0.32, "In6": 0.21, "In4": 0.19}, "gap_eV": {"r²SCAN+rVV10": 0.0, "HSE06-D3(BJ)": 0.0}, "dipole_e_Å": 1.76, "positions_Å": "In28 5.10 1.75 17.22; In49 3.86 -0.39 14.62; In52 7.60 1.77 14.64; In54 3.86 3.93 14.65; Sb64 5.11 1.78 13.86; In76 5.11 1.77 11.26"}]}, "notes_on_the_results": {"doubts": ["As DFT relaxed the state “Sb in the second atomic layer”, In3–In142 formed.", "The slab is bonded otherwise in the state “Sb in the second atomic layer” than in “Sb in the sixth atomic layer” (In3–In142 formed, and In28–N64 parted), so the energy between them includes that rebuilding.", "The slab is bonded otherwise in the state “Sb in the fourth atomic layer” than in “Sb in the sixth atomic layer” (In3–Sb39 formed, and In28–N64 parted), so the energy between them includes that rebuilding.", "The program warned of the electronic state or energy of the state “Sb in the second atomic layer” (changed order)."]}, "run_times": ["r²SCAN+rVV10 relaxation in our DFT code, with the learned potential PET-MAD choosing the steps, 6 runs (144 atoms): 229 to 1,363 s each on 16 vCPUs (AMD EPYC, Intel Xeon).", "r²SCAN+rVV10 single point in our DFT code, with a search for lower electronic states, 6 runs (144 atoms): 398 to 1,770 s each on 16 vCPUs (AMD EPYC, Intel Xeon).", "r²SCAN+rVV10 relaxation in our DFT code, with the learned potential PET-MAD choosing the steps, 3 runs (144 atoms): 176 to 509 s each on 32 vCPUs (AMD EPYC, Intel Xeon).", "r²SCAN+rVV10 single point in our DFT code, with a search for lower electronic states, 3 runs (144 atoms): 474 to 711 s each on 32 vCPUs (AMD EPYC, Intel Xeon).", "rev-vdW-DF2 single point in our DFT code, with a search for lower electronic states, 3 runs (144 atoms): 386 to 445 s each on 32 vCPUs (AMD EPYC).", "RPBE single point in our DFT code, with a search for lower electronic states, 3 runs (144 atoms): 456 to 761 s each on 32 vCPUs (AMD EPYC, Intel Xeon).", "HSE06-D3(BJ) single point in our DFT code, with a search for lower electronic states, 3 runs (144 atoms): 1,071 to 4,022 s each on 32 vCPUs (AMD EPYC, Intel Xeon)."]}